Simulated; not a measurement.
{"formula": "Rb2KHoF6", "space_group": "P2_1/c", "property": "effective masses", "method": {"name": "r²SCAN without spin–orbit coupling or phonons, as the bare bands' conductivity masses, averaged over each edge's carriers at 300 K", "program": "Our DFT code and BoltzTraP2 26.3.1"}, "notes": ["A carrier's mass is the harmonic mean over directions.", "The distance to the next band is the least at one k-point, among the states within 0.1 eV of the edge.", "A density-of-states mass gives the effective density of states at 300 K, and can lie under the conductivity mass where a band isn't parabolic.", "Real 4f levels, which are left out, can lie within the gap, and then take the place of a band edge.", "Values are capped at 50 mₑ. A heavier mass is only rough, and the interpolation's noise can make it far too light.", "Coordinates of k are in the reciprocal axes of the conventional cell.", "The remaining notes are on the crystal's structure and ground state.", "Ho is calculated as trivalent, with its 4f electrons held in the core, so their moment and levels are left out. Its PAW file is pslibrary's, regenerated with an added f projector that was set by agreement with VASP.", "The gap in r²SCAN is usually too narrow, but the 4f levels that are left out, above all Pr's and Tb's, can really lie inside a wide gap, and make the real one narrower still."], "caution": "Some of these results are doubtful; see the notes after them.", "values": {"electron_mass_mₑ": 0.54, "electron_masses_by_direction_mₑ": {"at 8° from the normal to the ab plane": 0.53, "across that direction": 0.54}, "electron_density_of_states_mass_mₑ": 0.53, "effective_density_of_conduction_states_at_300_K_per_cm3": 9.8e+18, "conduction_bottom_at": "Γ", "distance_to_the_next_conduction_band_eV": 1.78, "hole_mass_mₑ": 47, "hole_masses_by_direction_mₑ": {"along b": 29, "at 5° from a": "over 50", "at 5° from the normal to the ab plane": "over 50"}, "hole_density_of_states_mass_mₑ": 32, "effective_density_of_valence_states_at_300_K_per_cm3": 4.6e+21, "valence_top_at": "zone-boundary point k = (0, 0.5, 0.5)", "distance_to_the_next_valence_band_eV": 0.0}, "structure": {"cell": {"a": 6.458, "b": 6.621, "c": 11.185, "beta": 124.97}, "sites": [["Rb", "4e", 0.2357, 0.0447, 0.7485], ["K", "2a", 0, 0, 0], ["Ho", "2d", 0.5, 0, 0.5], ["F", "4e", 0.1911, 0.1859, 0.4591], ["F", "4e", 0.2656, 0.7356, 0.4471], ["F", "4e", 0.3628, 0.0358, 0.2743]], "relaxed_in": "r²SCAN", "starting_structure": "a calculated one from the Open Quantum Materials Database"}, "ground_state": {"method": "r²SCAN", "program": "our DFT code", "energy_above_hull_meV_per_atom": 0, "magnetic_order_without_4f_moments": "none"}, "notes_on_the_results": {"notes": ["Holes, whose edge lies at the zone-boundary point k = (0, 0.5, 0.5): 29.4 mₑ along b, 62 at 5° from a and 76 at 5° from the normal to the ab plane, with a harmonic mean of 47.4. Their density-of-states mass, with all bands and valleys, is 32.2 mₑ. Two bands meet at the edge.", "The interpolation failed our checks on a uniform k-mesh of 140 points, so these masses are from one of 378, with any finer points near the band edges."], "on_the_method": {"known_error": "We have no test on bands as narrow as its holes', whose masses depend strongly on the functional, and whose real carriers often hop as small polarons."}}, "run_times": {"this_property": ["Our DFT code, r²SCAN single point with band energies, 10 runs (20 atoms, 24 k-points): from 11 s (bands at 45 k-points) to 35 s (bands at 506 k-points) on 16 vCPUs (AMD EPYC), summing to 3.6 min.", "Our DFT code, r²SCAN single point with band energies (20 atoms, 24 k-points, bands at 1 k-point): 15 s on 4 vCPUs (AMD EPYC).", "BoltzTraP2, band interpolation and Boltzmann transport, 2 runs (20 atoms, 22 bands): 10 s (337 irreducible k-points) and 24 s (1,287 irreducible k-points) on 4 vCPUs (AMD EPYC).", "Together these used 62 vCPU-minutes."]}}